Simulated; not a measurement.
{"material": "amorphous Ti₉₀Bi₁₀ oxide", "nominal_atomic_percent": {"Bi": 3.39, "O": 66.1, "Ti": 30.51}, "how_its_cells_were_made": "The learned potential PET-MAD-S 1.6 cooled 6 melts of about 100 atoms (starting temperature 2700 to 3500 K) at 60 to 77 K/ps, with its pressure corrected to DFT's, to 45% of their starting temperature, and then to 300 K in a few ps. VASP, in r²SCAN+rVV10 without spin, then relaxed each glass's atoms and volume at 0 K. Springs kept the hot anions from pairing. So fast a quench leaves more disorder than a real glass has, and the composition may really crystallise or unmix.", "cell": "Number 5 of 6. One cell's values scatter about the glass's.", "atoms_in_the_cell": {"Bi": 4, "O": 68, "Ti": 31}, "structure": {"method": "A learned potential's quench, last relaxed in r²SCAN+rVV10 by our DFT code.", "cubic_cell_side_angstrom": 10.599, "positions_angstrom": {"Bi": [[4.19, 1.91, 2.09], [2.96, 5.51, 7.87], [3.59, 8.12, 0.09], [2.08, 5.81, 2.07]], "O": [[9.64, 6.71, 5.82], [4.85, 2.11, 8.26], [4.82, 10.48, 1.67], [9.59, 7.06, 10.17], [9.47, 8.76, 1.79], [0.5, 6.23, 8.42], [8.69, 0.79, 1.4], [3.46, 8.64, 3.05], [5.78, 1.51, 10.45], [3.85, 10.55, 7.21], [6.53, 9.38, 6.72], [10.36, 6.18, 2.18], [8.78, 2.95, 5.9], [1.12, 2.31, 5.55], [0.87, 5.65, 4.23], [0.11, 9.82, 9.84], [4.0, 2.4, 5.81], [9.64, 4.38, 0.5], [9.02, 0.34, 6.58], [2.49, 0.3, 4.59], [3.3, 8.35, 6.1], [0.11, 0.15, 3.44], [6.89, 3.42, 8.06], [5.75, 7.57, 4.69], [1.32, 0.05, 7.07], [3.05, 5.16, 5.74], [7.6, 6.11, 1.03], [5.26, 3.69, 0.98], [8.61, 5.9, 8.09], [5.97, 5.38, 3.01], [8.86, 8.79, 8.02], [4.01, 6.07, 0.74], [1.92, 4.01, 1.02], [5.44, 10.16, 4.47], [2.19, 0.94, 2.19], [8.22, 6.95, 3.29], [2.19, 2.32, 7.92], [9.36, 3.72, 8.06], [1.46, 9.42, 1.37], [10.14, 1.47, 8.27], [6.76, 1.48, 6.49], [0.87, 4.0, 9.09], [0.7, 8.51, 7.44], [7.19, 9.44, 2.52], [7.56, 9.21, 10.46], [5.76, 7.74, 1.51], [7.65, 0.4, 8.7], [3.67, 4.01, 9.52], [6.19, 5.09, 9.81], [6.31, 7.33, 8.39], [7.23, 5.5, 6.12], [5.33, 9.72, 9.27], [0.56, 1.82, 0.18], [5.04, 4.84, 7.33], [2.67, 10.11, 9.43], [3.22, 1.56, 0.02], [2.36, 3.29, 3.53], [0.8, 8.28, 3.89], [8.05, 3.38, 2.18], [8.71, 4.77, 4.16], [1.6, 7.13, 0.37], [0.39, 4.48, 6.41], [8.61, 9.3, 4.61], [10.39, 2.67, 2.76], [8.32, 2.28, 10.08], [7.98, 1.06, 3.98], [3.26, 7.64, 8.6], [6.32, 3.33, 4.73]], "Ti": [[8.99, 10.22, 3.05], [9.07, 4.76, 6.34], [10.2, 6.97, 4.0], [1.12, 1.82, 3.59], [9.9, 7.33, 7.55], [1.58, 0.3, 0.27], [9.92, 5.17, 9.37], [7.94, 2.96, 4.11], [5.58, 2.94, 6.49], [8.77, 5.19, 2.13], [6.97, 9.02, 8.61], [5.04, 8.92, 5.71], [6.6, 5.58, 8.0], [10.26, 10.22, 7.89], [7.61, 10.54, 5.54], [0.03, 8.26, 0.37], [1.74, 4.28, 5.02], [7.65, 8.07, 1.35], [9.48, 2.49, 1.03], [0.52, 2.85, 7.46], [8.22, 2.02, 7.78], [5.43, 3.35, 9.66], [5.3, 9.19, 2.76], [4.31, 0.59, 9.12], [2.53, 9.1, 7.56], [1.93, 9.62, 3.28], [2.69, 1.18, 6.24], [7.45, 0.72, 10.51], [2.12, 3.14, 10.12], [6.88, 6.14, 4.34], [5.7, 5.51, 1.14]]}}, "density": {"method": "The volume that VASP's r²SCAN+rVV10 gave after the learned potential's quench.", "known_error": "It was 4% from the measured density (root mean square) in 45 oxide glasses and dense films.", "g_per_cm3": 4.75}, "thermal_conductivity": {"method": "Calculated by the harmonic theory of Allen and Feldman, in r²SCAN+rVV10 without spin, by our plane-wave PAW DFT code. That relaxed the cell's atoms again at its volume, to 0.003 eV/Å, and found its force constants by perturbation theory, at 500 eV and Γ. They were interpolated to 4×4×4 wavevectors, with the long-ranged forces of the Born charges. A mode's diffusivity sums its couplings to the others by the heat flux, and we gave that sum's delta function a Gaussian's standard deviation of 1.2 meV, which is four spacings of the lower half of the modes. The modes have Bose–Einstein statistics, and the structure is frozen at every temperature. Anharmonicity, the long free paths of sound waves, any electrons' heat and a film's interfaces are left out.", "known_error": "It usually reads low, and it failed its check on films. For about 55 bulk oxide glasses at room temperature, it gave a median 0.8 of the measured value, and 0.65 to 1.1 for eight in ten. About a quarter of those were measured as diffusivities, which we multiplied by our own heat capacities. For 19 oxide and nitride films the median was 0.8 too, but that range was 0.5 to 1.6, and it predicted the changes between one laboratory's films no better than assuming none. In–Zn and In–Ga–Zn oxides read 0.45 to 0.75, and no oxide of Hf or Zr could be checked. Other temperatures are nearly unchecked, and the cold values can be much lower still, as Si₃N₄'s was at 100 K.", "cautions": ["Some of these results are doubtful; see the notes after them."], "at_300_k_w_per_m_k": 1.13, "along_x_y_and_z_at_300_k_w_per_m_k": [1.05, 1.23, 1.11], "by_temperature_w_per_m_k": {"100 K": 0.49, "150 K": 0.733, "200 K": 0.912, "250 K": 1.04, "300 K": 1.13, "400 K": 1.24, "500 K": 1.31, "600 K": 1.35}, "notes_on_the_results": {"cautions": ["In this cell, some interpolated modes away from Γ are imaginary, and are left out."]}}, "dielectric_response": {"method": "Perturbation theory in r²SCAN+rVV10 by our DFT code, on a shifted 2×2×2 mesh, with the ions' part from the harmonic modes at Γ. One soft mode can dominate that part in a cell.", "known_error": "These weren't themselves checked against measurements. In 356 oxide cells both constants were a median 2% above those of a method in VASP, whose static constant erred by about 25% against measured oxides. That one was 1.6 to 1.8 times too high for five of nine films with much La or Zr, and only 0.4 to 0.6 of the four highest measured constants, those of Nb₂O₅, SrTa₂O₆, LaLuO₃ and a bismuth borate.", "electronic_dielectric_constant": 5.86, "static_dielectric_constant": 38.1, "mean_born_charges_e": {"Bi": 4.65, "O": -2.72, "Ti": 5.36}}, "run_times": ["r²SCAN+rVV10 relaxation, perturbation theory with a field and Allen–Feldman sums in our DFT code (103 atoms): 663 s on 16 vCPUs (AMD EPYC)."]}